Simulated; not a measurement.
{"formula": "Y2ZnS4", "space_group": "Fd-3m", "property": "dielectric response", "method": {"name": "r²SCAN perturbation theory, at 0 K", "program": "dft", "known_error": "In our tests against measurements, in r²SCAN, electronic permittivities of main-group and closed-shell compounds were typically 4% too high (65 crystals), and static ones under 20 were 4% off (85, mostly measured at room temperature)."}, "notes": ["In our tests on crystals that have gaps under 1.5 eV and no Pb or Bi, the electronic permittivity was up to 40% off.", "The indices and the reflectance, at normal incidence, hold well below the gap and above the vibrations, and the polarisability is by Clausius and Mossotti's relation.", "Tensors have x along a and y in the plane of a and b, and a Born tensor is that of the atom at its site's listed position, with a row for each direction of the field.", "The listed frequencies are harmonic, at Γ and transverse, with each degenerate set given once. Stability away from Γ wasn't calculated.", "The remaining notes are on the crystal's structure and ground state.", "A real form can lie above another if it is made at high pressure or temperature. DFT can also misrank two forms, as r²SCAN puts rutile above anatase, and hcp Co above bcc."], "caution": "Some of these results are doubtful; see the notes after them.", "structure": {"origin_choice": 2, "cell": {"a": 10.974}, "sites": [["Y", "16c", 0, 0, 0], ["Zn", "8b", 0.375, 0.375, 0.375], ["S", "32e", 0.2489, 0.2489, 0.2489]], "relaxed_in": "r²SCAN", "starting_structure": "a calculated one from the Materials Project"}, "values": {"static_permittivity": 14.2, "electronic_permittivity": 5.81, "ionic_permittivity": 8.43, "refractive_index": 2.41, "principal_refractive_indices": [2.411, 2.411, 2.411], "birefringence": 0.0, "reflectance_below_the_gap": 0.171, "electronic_polarisability_Å3_per_formula_unit": 24.3, "static_permittivity_tensor": [[14.2, 0, 0], [0, 14.2, 0], [0, 0, 14.2]], "electronic_permittivity_tensor": [[5.81, 0, 0], [0, 5.81, 0], [0, 0, 5.81]], "born_charges_e": [{"site": "Y", "mean": 3.68, "tensor": [[3.68, 0.28, 0.28], [0.28, 3.68, 0.28], [0.28, 0.28, 3.68]]}, {"site": "Zn", "mean": 2.63}, {"site": "S", "mean": -2.5, "tensor": [[-2.5, -0.3, -0.3], [-0.3, -2.5, -0.3], [-0.3, -0.3, -2.5]]}], "infrared_active_frequencies_cm-1": [106, 192, 200, 280], "permittivity_that_each_adds": [0.72, 2.26, 4.08, 1.37], "other_optical_frequencies_cm-1": [62, 120, 124, 203, 203, 216, 232, 243, 246, 288, 329, 341], "highest_polar_longitudinal_frequency_cm-1": 345}, "ground_state": {"method": "r²SCAN", "program": "dft", "energy_above_hull_meV_per_atom": 59, "magnetic_order": "none"}, "notes_on_the_results": {"notes": ["The k-mesh may be coarse for the vibrations. It wasn't refined further, since a small error in their forces would change the static permittivity by under 4%.", "The least direct gap is only 1.09 eV in r²SCAN, whose gaps are usually too narrow, so the electronic permittivity and the figures that follow from it may be too large. In our tests r²SCAN's ε∞ was 7% above measurement in GaAs, but 29% in Cu₂O, whose band edge has d states.", "Of the 8.43 that the ions add to the mean permittivity, 4.08 comes from the vibration at 200 cm⁻¹ (kinetic energy 63% S and 36% Y), 2.26 from that at 192 cm⁻¹ (50% Y, 30% Zn and 20% S) and 1.37 from that at 280 cm⁻¹ (67% S and 33% Y). The lowest vibration that adds 0.1 or more is at 106 cm⁻¹ (50% Zn, 33% Y and 16% S), and adds 0.72. The polar vibrations' mean frequency, weighted by what each adds and taken over inverse squares, is 185 cm⁻¹.", "The lowest optical vibration's kinetic energy is 77% Y and 23% S, and the highest one's 100% S.", "The structure's symmetry forbids piezoelectricity.", "The remaining notes are on the crystal's structure and ground state.", "Another structure of this formula, one from the Materials Project in space group Pnma, lies 42 meV per atom below the crystal.", "At its size, the gap in r²SCAN is typically 20 to 40% too narrow, by our tests, and can be under half the real one."]}, "run_times": {"this_property": ["r²SCAN DFPT Γ-point phonons, permittivity and Born charges with their ground state (14 atoms, 4×4×4 k-mesh, further k-points of its own for the field's response): 42 s on 16 vCPUs (AMD EPYC)."]}}